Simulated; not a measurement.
{"formula": "CsSb(PO4)2", "space_group": "P-3", "property": "point defect", "of": {"defect": "Tm on Sb's site"}, "method": {"name": "r²SCAN supercell at one k-point, searched from several starting structures in PBEsol, relaxed in VASP, given its energies by single points in our DFT code, corrected for its size, and set against HSE06's band edges, with the 4f electrons of Tm held in the core, as many as Tm³⁺ has", "program": "VASP 6.6.1 for the supercells' structures, with our DFT code for their energies, our DFT code for the band edges and the permittivity, and pydefect 0.10.1 for the correction", "known_error": "This sort of defect wasn't checked systematically, but donors' levels deeper than 0.1 eV were 0.4 eV from measured ones on average, and anion vacancies' 0.6 eV; any level at which the 4f shell of Tm gains or loses an electron is missing, and so is any charge that needs one, and localised holes were up to 0.8 eV too deep; formation energies were 0.5 eV off for Schottky and Frenkel pairs, nearly all in halides, and a like calculation of neutral oxygen vacancies was 0.8 eV off. All those tests but the oxygen vacancies' had VASP's energies for the supercells, and not our DFT code's. The cells weren't relaxed again in our DFT code, which would usually change the energies only slightly. A capture's relaxation and emission peak are more sensitive to that."}, "notes": ["Charges from 0 to −2 were calculated, in a supercell of 48 atoms whose images lie 9.7 Å apart. There, at one mean-value k-point, away from Γ, VASP relaxed ten defect structures with PBEsol, and then, with r²SCAN, the best at each charge that the defect held. A relaxation stops, often at its first step in the second functional, once it is predicted to gain under 4 meV more in the first or 8 meV in the second, and that gain is counted. One that runs out of steps may have up to 50 meV left. The size correction (after Kumagai and Oba) uses a static permittivity of 6.0 to 6.7 by axis.", "The 4f electrons of Tm are held in the core, so any band edge, level or trapping that they would bring is left out.", "The remaining notes are on the crystal's structure and ground state.", "The gap in r²SCAN is typically 20 to 30% too narrow, by our tests."], "caution": "Some of these results are doubtful; see the notes after them.", "structure": {"cell": {"a": 4.851, "c": 9.269}, "sites": [["Cs", "1a", 0, 0, 0], ["Sb", "1b", 0, 0, 0.5], ["P", "2d", "1/3", "2/3", 0.3123], ["O", "2d", "1/3", "2/3", 0.1528], ["O", "6g", 0.0551, 0.3498, 0.3745]], "relaxed_in": "r²SCAN", "starting_structure": "a measured one from the Crystallography Open Database"}, "values": {"host_band_gap_eV": 5.24, "stable_charges": [0, -1, -2], "further_charges_may_be_stable": true, "transition_levels": [{"charges": "0/-1", "above_valence_band_eV": null, "below_conduction_band_eV": null}, {"charges": "-1/-2", "above_valence_band_eV": 2.59, "below_conduction_band_eV": 2.65, "kind": "hole localised at the defect"}], "formation_energy_with_fermi_level_at_valence_band_top_eV": {"0": null, "-1": 5.19, "-2": 7.77}, "formation_energy_with_fermi_level_in_mid_gap_eV": 2.53, "growth_for_these_energies": {"favours_the_defect": "most", "chemical_potentials_from_elements_at_0_K_eV": {"Tm": -9.94, "Sb": -2.64}, "in_equilibrium_with": ["O₂ gas at 1000 K and 1 bar", "solid CsTmP₂O₇ from the Materials Project"]}, "unpaired_electrons_outside_4f_shells": {"-1": 1, "-2": 0}, "capture_of_a_carrier": {"charge_before": -1, "captures": "electron", "zero_phonon_line_eV": 2.65, "relaxation_energy_eV": 1.46, "mean_phonon_energy_meV": 73, "huang_rhys_factor": null, "classical_barrier_to_nonradiative_capture_eV": 0.24, "emission_peak_if_radiative_eV": 1.19, "emission_width_at_300_K_eV": 0.82}}, "ground_state": {"method": "r²SCAN", "program": "our DFT code", "energy_above_hull_meV_per_atom": 0, "magnetic_order": "none"}, "notes_on_the_results": {"notes": ["Aligned by the mean electrostatic potential, HSE06's valence-band top lies 0.84 eV below r²SCAN's, and its conduction-band bottom 0.40 eV above r²SCAN's, whose gap is 4.00 eV with the supercell's settings. These values leave out spin–orbit coupling, which hardly changes the ground state's gap. Unless it is said below, a deep level stays put while those edges move, so its depth changes by that edge's shift.", "The formation energies and levels are from single points in our DFT code with r²SCAN, at the same k-point, on the structures that VASP relaxed: the perfect cell's and the defect's at charges of 0 and −2, and also as the trapped hole distorts it. The elements' energies are our DFT code's too, as the chemical potentials are. The structures, the spins, the orbitals that decide which states count, the band masses and the relaxation that follows a capture are VASP's. So are r²SCAN's own gap and band edges above, and the energy by which the perfect crystal traps a carrier, which therefore compares only roughly with the energies here. Our DFT code holds the 4f electrons of Tm in the core too, with an f projector that was set by agreement with VASP.", "The level (0/−1) isn't given: a further hole may well be held like the one before it, but this method can't show how deeply. At the level (−1/−2) the hole is localised on a pair of O that were 2.51 Å apart. Its energy is taken from the orbital that it empties, in the distorted cell with that orbital filled, since r²SCAN would spread it out, and moves with the valence-band top from r²SCAN to HSE06. It isn't known whether the defect can turn positive.", "At a charge of −2, it has 6 O at 2.19 Å, where Sb had 6 O at 1.96 Å. At a charge of −1 the defect has the localised hole. It is shared by two O, which close from 2.51 to 2.31 Å and hold 49% and 42% of its orbital.", "At a charge of −1 the defect can capture an electron from the conduction-band bottom, which frees 2.65 eV. The atoms then move, by 5.5 amu^½ Å in mass-weighted distance, and give 1.46 eV to phonons, so the emission peaks at 1.19 eV. Of that relaxation, 0.44 eV is the correction for the cell's size, mostly for the ions' polarisation beyond it. The motion and its forces are only those within the cell. By the forces that set off that motion, the phonons' mean energy is 73 meV, and so the Huang–Rhys factor is 20. That makes the band 0.77 eV wide at half its height in the cold, and 0.82 eV at 300 K. The two states' parabolas cross 0.24 eV up, which is the classical barrier to capture without light. Any error in HSE06's gap passes into these energies. Stiff modes rule the phonons' mean energy, and far softer ones the atoms' motion, so that Huang–Rhys factor can't be trusted. This isn't the light of a transition within Tm's own d or f shells, which wasn't calculated. The electron is taken from its band's edge, though by this method it first traps itself in this crystal, by 1.34 eV, which would lower the zero-phonon line by as much. In our tests in GaN, this method's emission peaks were 0.15 to 0.9 eV too low.", "These further numbers aren't settled. By r²SCAN's own states, at 0 and −2, without the trapped one, (0/−2) lies 0.72 eV above the valence-band top.", "By this method a hole also traps itself in the perfect crystal, by 1.06 eV, so no more than the rest of its depth binds it to the defect.", "These numbers aren't settled, and are only for information. With the Fermi level at the valence-band top, the formation energy came out at 4.94 eV or less at a charge of 0. A bound isn't a run's energy, but that of the next charge with a weakly bound carrier added.", "O₂ is taken as no richer than at 1000 K and 1 bar, and all else is at 0 K. With the Fermi level less than 1.35 eV below the conduction-band bottom its energy is below zero, so it would form until it had pushed the Fermi level back.", "The size correction reaches 1.7 eV, so the energy at a charge of −2 is less sure. Only the nearest neighbours are listed, so longer bonds may be left out. HSE06 often makes so wide a gap too narrow, by a few tenths of an eV or, in the widest, by over 2 eV, so levels may lie further from one edge or both than is given, and one just inside the true gap may be missed. The edges' error also passes into the formation energies of charged states, and of those with a shallow or localised carrier."]}, "run_times": {"this_property": ["Our DFT code, r²SCAN single point (12 atoms, 75 k-points): 6 s on 4 vCPUs (AMD EPYC).", "Our DFT code, HSE06 single point with band energies (12 atoms, 32 k-points, bands at 1 k-point): 22 s on 16 vCPUs (AMD EPYC).", "Our DFT code, r²SCAN single point with band energies (12 atoms, 144 k-points, bands at 4 k-points): 9 s on 4 vCPUs (AMD EPYC).", "Our DFT code, r²SCAN DFPT Γ-point phonons, permittivity and Born charges with their ground state (12 atoms, 75 k-points, further k-points of its own for the field's response): 21 s on 16 vCPUs (AMD EPYC).", "pydefect, finite-size charge corrections, 13 runs: 2 to 5 s each on 4 vCPUs (AMD EPYC), summing to 39 s.", "Our DFT code, r²SCAN single point, 3 runs (48 atoms, 1 k-point): from 7 s (charged cell) to 9 s on 16 vCPUs (Intel Xeon), summing to 23 s.", "Our DFT code, r²SCAN single point (48 atoms, 1 k-point): 13 s on 4 vCPUs (Intel Xeon).", "Our DFT code, r²SCAN single point with band energies (12 atoms, 144 k-points, bands at 14 k-points): 12 s on 4 vCPUs (Intel Xeon).", "Its runs, timed or not, include those on the perfect crystal, and any on an element, but not those behind its hull of competing phases."]}}